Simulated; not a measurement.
{"formula": "MgSb2O4", "space_group": "P4_2/mbc", "property": "point defect", "of": {"defect": "interstitial Sb"}, "method": {"name": "HSE06 supercell at one k-point, with the atoms held where r²SCAN left them after a search in PBEsol, and corrected for its size", "program": "VASP 6.6.1, with our DFT code for the band gap and the permittivities, and pydefect 0.10.1 for the correction", "known_error": "This sort of defect wasn't checked systematically, but donors' levels deeper than 0.1 eV were 0.3 eV from measured ones on average, and anion vacancies' 0.5 eV."}, "notes": ["Charges from +3 to −1 were calculated, in a supercell of 56 atoms whose images lie 10.4 Å apart. There, at one mean-value k-point, away from Γ, VASP relaxed 20 defect structures with PBEsol, and then, with r²SCAN, the best at each charge that the defect held. A relaxation stops, often at its first step in the second functional, once it is predicted to gain under 4 meV more in the first or 8 meV in the second, and that gain is counted. One that runs out of steps may have up to 50 meV left. The size correction (after Kumagai and Oba) uses a static permittivity of 8.3 to 10.5 by axis.", "Each charge's spin was chosen in PBEsol, at a k-point that splits degenerate levels, so a higher one may be the true one. Only its likeliest places were calculated, so a lower one may have been missed. Only the nearest neighbours are listed, so longer bonds may be left out.", "The remaining notes are on the crystal's structure and ground state.", "The gap in r²SCAN is typically 20 to 30% too narrow, by our tests."], "caution": "Some of these results are doubtful; see the notes after them.", "structure": {"cell": {"a": 8.506, "c": 5.957}, "sites": [["Mg", "4d", 0, 0.5, 0.25], ["Sb", "8h", 0.1651, 0.1751, 0], ["O", "8g", 0.1773, 0.6773, 0.25], ["O", "8h", 0.1341, 0.4002, 0]], "relaxed_in": "r²SCAN", "starting_structure": "a calculated one from the Materials Project"}, "values": {"host_band_gap_eV": 3.42, "stable_charges": [3, 1, 0, -1], "further_charges_may_be_stable": true, "transition_levels": [{"charges": "+3/+1", "above_valence_band_eV": 1.84, "below_conduction_band_eV": 1.59}, {"charges": "+1/0", "above_valence_band_eV": 2.2, "below_conduction_band_eV": 1.23}, {"charges": "0/-1", "above_valence_band_eV": 2.65, "below_conduction_band_eV": 0.77}]}, "ground_state": {"method": "r²SCAN", "program": "our DFT code", "energy_above_hull_meV_per_atom": 0, "magnetic_order": "none"}, "notes_on_the_results": {"notes": ["VASP then ran HSE06 on five of the defect's structures and on the perfect cell, with the atoms held. Those are the states that were stable in r²SCAN or might become so, and the hybrid hasn't tested any other charge. The valence-band top is the perfect cell's highest level, moved by r²SCAN's step from its k-point to the true top, and the gap of 3.4 eV is HSE06's by our DFT code. These values leave out spin–orbit coupling, which narrows the ground state's gap by 0.02 eV.", "As the Fermi level rises through the gap, the defect's charge goes from +3 to +1, then 0, then −1. (+3/+1) lies 1.84 eV above the valence-band top and 1.59 eV below the conduction-band bottom. It takes more than one electron at once, but there the charge +2 lies 0.03 eV higher, so near that a negative U isn't shown. (+1/0) lies 2.20 eV above the valence-band top and 1.23 eV below the conduction-band bottom. (0/−1) lies 2.65 eV above the valence-band top and 0.77 eV below the conduction-band bottom.", "Counting from the valence-band top, the study from r²SCAN's energies, in the same gap, has (+3/+2) at 1.73 eV; (+2/+1) at 1.79 eV; (+1/0) at 2.18 eV; (0/−1) at 2.65 eV.", "At a charge of +3, it has 4 O at 2.01 to 2.16 Å, and one Sb atom has moved 1.5 Å away from it. At a charge of +1, it has 2 O at 2.00 to 2.14 Å, and one Sb atom has moved 1.1 Å away from it. At a charge of 0, with one unpaired electron and 56% of the atoms' spin on one Sb, it has 1 O at 2.01 Å, and one Sb atom has moved 1.3 Å away from it. At a charge of −1, it has 1 O at 2.08 Å, and one Sb atom has moved 1.2 Å away from it.", "At a charge of −1 at least one starting structure didn't settle, or rearranged the whole cell, and is left out. The search stops at a charge of +3, though the defect has more electrons to lose. So a level may be missing where the Fermi level is low.", "HSE06 often makes so wide a gap too narrow, by a few tenths of an eV or, in the widest, by over 2 eV, so levels may lie further from one edge or both than is given, and one just inside the true gap may be missed."]}, "run_times": {"this_property": ["Our DFT code, r²SCAN single point (28 atoms, 24 k-points): 15 s on 4 vCPUs (Intel Xeon Platinum 8175M).", "Our DFT code, HSE06 single point (28 atoms, 36 k-points): 1.9 min on 16 vCPUs (AMD EPYC).", "Our DFT code, r²SCAN single point with band energies (28 atoms, 54 k-points, bands at 4 k-points): 14 s on 4 vCPUs (Intel Xeon 6975P-C).", "Our DFT code, r²SCAN DFPT Γ-point phonons, permittivity and Born charges with their ground state (28 atoms, 54 k-points, further k-points of its own for the field's response): 5.7 min on 4 vCPUs (AMD EPYC 9R45).", "pydefect, finite-size charge corrections, 26 runs: 2 to 4 s each on 4 vCPUs, summing to 62 s.", "Its runs, timed or not, include those on the perfect crystal, and the semilocal search for the defect's structures."]}}